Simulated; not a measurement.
{"formula": "BaSr4Pd", "space_group": "C2/m", "property": "magnetic ground state among collinear orders", "method": {"name": "r²SCAN", "program": "dft", "known_error": "On metals with no moment on V to Ni or in an f shell in our tests, it told rightly whether a magnet has a net moment or is an antiferromagnet in 4 of 7, gave moments to 7 of 18 that have no magnetic order, and made weak magnets' moments several times too large. Its competing phases and elements may have used any of our builds. Put on one zero, their energies agreed within 0.13 meV per atom in nine of ten, but about one magnetic run in fifty ended in another state."}, "notes": ["The moments are spins alone, and a site's is that within a sphere whose radius is about 0.4 of its atom's shortest bond.", "r²SCAN can give a metal moments that are too large, or that the real one lacks, and can choose the wrong order."], "caution": "Some of these results are doubtful; see the notes after them.", "values": {"magnetic_order": "ferromagnetic", "kind_of_order_is_decided_in_this_method": false, "net_moment_μB_per_formula_unit": 0.2, "magnetisation_T": 0.008, "site_moments_μB": {"Ba": 0.04}, "spin_polarisation_at_fermi_level_percent": -14, "list_of_orders": [{"order": "parallel spins", "energy_meV_per_magnetic_atom": 0}, {"order": "no moments", "energy_meV_per_magnetic_atom": 52}]}, "structure": {"cell": {"a": 20.28, "b": 8.363, "c": 7.25, "beta": 106.86}, "sites": [["Ba", "4i", 0.1992, 0, 0.1811], ["Sr", "4g", 0, 0.257, 0], ["Sr", "4i", 0.3243, 0, 0.7863], ["Sr", "8j", 0.1041, 0.2563, 0.6152], ["Pd", "4i", 0.4797, 0, 0.6695]], "relaxed_in": "r²SCAN", "starting_structure": "a calculated one from the Alexandria database"}, "ground_state": {"method": "r²SCAN", "program": "dft", "energy_above_hull_meV_per_atom": 47}, "notes_on_the_results": {"notes": ["By their coarse meshes of k-points, the list's energies can be several meV off.", "The polarisation is averaged over about 0.1 eV, and is negative since it favours the minority spin.", "Another structure of this formula, one from Alexandria in space group C2/c, lies 36 meV per atom below the crystal.", "The magnetic order is undecided, since no order with opposed spins was tried. The values are for parallel spins.", "This is the lowest state found from two collinear starts. The list's distances and energies, per Ba, are from rougher runs with fewer k-points, on the structure relaxed from parallel spins. With the two compared states relaxed and with the full k-points, the best other state lies 50 meV per Ba higher. Most of the moment lies outside the spheres of the atoms that count as magnetic, so these energies aren't couplings between those atoms' spins."]}}